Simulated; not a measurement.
{"formula": "La2ScCrS6", "space_group": "P2_1/c", "property": "band gap", "method": {"name": "HSE06, without phonons or spin–orbit coupling", "program": "dft", "known_error": "In our tests on 44 magnetic insulators of 3d metals, HSE06 missed the measured gap, mostly an edge of absorption, by 0.7 eV on average, and was usually too wide."}, "notes": ["HSE06 can open a false gap in a magnetic chalcogenide, pnictide or intermetallic compound of V, Cr, Fe, Co or Ni that is really a metal, or make a real gap far too wide: in one of our tests three times the measured one.", "The remaining notes are on the crystal's structure and ground state.", "r²SCAN can choose the wrong magnetic order, or give one to a crystal that really has none."], "structure": {"cell": {"a": 6.489, "b": 7.056, "c": 11.411, "beta": 124.03}, "sites": [["La", "4e", 0.2829, 0.0917, 0.7513], ["Sc", "2a", 0, 0, 0], ["Cr", "2d", 0.5, 0, 0.5], ["S", "4e", 0.1537, 0.021, 0.2576], ["S", "4e", 0.2425, 0.6856, 0.0504], ["S", "4e", 0.3735, 0.199, 0.0516]], "relaxed_in": "r²SCAN", "starting_structure": "a calculated one from the Alexandria database"}, "values": {"band_gap_eV": 2.04, "gap_type": "direct", "valence_top_at": "Γ", "conduction_bottom_at": "Γ", "least_direct_gap_eV": 2.04}, "ground_state": {"method": "r²SCAN", "program": "dft", "energy_above_hull_meV_per_atom": 13, "band_gap_eV": 1.4, "magnetic_order": "antiferromagnetic"}, "run_times": {"this_property": ["HSE06 single point with band energies (20 atoms, 24 k-points, bands at 5 k-points, spin-polarised): 1.7 min on 16 vCPUs (AMD EPYC)."]}}